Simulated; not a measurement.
{"formula": "BaAu4As2", "space_group": "C2/m", "property": "relaxed structure and formation energy", "method": {"name": "r²SCAN+rVV10", "program": "dft"}, "notes": ["A learned potential took the relaxation's first steps, and DFT finished it. No distortion of lower symmetry was looked for, except any that an order of spins or orbitals brings, so the crystal may be unstable against one.", "The values with spin–orbit coupling rest on a further run, with no atom moved. All the others leave it out.", "The hull is built from a list of measured and predicted phases of these elements, in the same method. Most of those were relaxed by a learned potential and then loosely by DFT, which in a few left the potential's cell as it was.", "In our tests the cohesive energies of 22 transition metals missed by 0.4 eV per atom on average, and a compound carries its elements' errors in proportion.", "The states at the Fermi level are averaged over about 0.1 eV.", "A label such as Au1 counts that element's sites, in the structure's order.", "The formation energy is relative to bcc Ba, fcc Au and grey As.", "Our list of phases has no other structure of this formula, so none was compared."], "caution": "Some of these results are doubtful; see the notes after them.", "values": {"formation_energy_eV_per_atom": -0.344, "energy_above_hull_meV_per_atom": 130, "cohesive_energy_eV_per_atom": 3.72, "band_gap_eV": 0.0, "states_at_fermi_level_per_eV_per_atom": 0.25, "unenhanced_sommerfeld_coefficient_mJ_per_K2_per_mol_of_atoms": 0.58, "density_g_per_cm3": 10.65, "volume_Å3_per_atom": 23.94, "magnetic_order": "none", "formation_energy_with_spin_orbit_eV_per_atom": -0.347, "band_gap_with_spin_orbit_eV": 0.0, "states_at_fermi_level_with_spin_orbit_per_eV_per_atom": 0.24, "dimensions_of_bonding": 3, "is_polar": false, "nearest_neighbours_Å": {"Au–As": 2.45, "Ba–As": 3.35}, "neighbours": {"Ba": "6 As (2 at 3.35 and 4 at 3.77 Å) and 6 Au (4 at 3.45 and 2 at 3.68 Å)", "Au1": "2 As at 2.55 Å and 3 Au (2 at 2.73 and 1 at 2.77 Å)", "Au2": "2 As at 2.45 and 2.68 Å and 2 Au at 2.73 Å [3 more As at 3.92 to 3.95 Å]", "As": "4 Au (1 at 2.45, 2 at 2.55 and 1 at 2.68 Å) and 3 Ba (1 at 3.35 and 2 at 3.77 Å)"}, "lowest_mixture_of_other_formulas": [{"formula": "Au", "share_of_atoms": 0.381}, {"formula": "BaAu2As4", "space_group": "Fddd", "share_of_atoms": 0.333, "formation_energy_eV_per_atom": -0.498, "structure_is_by_analogy": true}, {"formula": "BaAuAs", "space_group": "P6_3/mmc", "share_of_atoms": 0.286, "formation_energy_eV_per_atom": -1.08, "structure_is_from": "the Materials Project"}], "energy_above_that_mixture_meV_per_atom": 130}, "structure": {"cell": {"a": 8.921, "b": 6.656, "c": 6.311, "beta": 116.57}, "sites": [["Ba", "2a", 0, 0, 0], ["Au", "4h", 0, 0.2084, 0.5], ["Au", "4i", 0.2918, 0, 0.7329], ["As", "4i", 0.4169, 0, 0.2061]], "relaxed_in": "r²SCAN+rVV10", "before_relaxation": {"source": "a calculated one from the Alexandria database", "space_group": "C2/m", "cell": {"a": 9.158, "b": 6.832, "c": 6.454, "beta": 117.49}, "sites": [["Ba", "2a", 0, 0, 0], ["Au", "4h", 0, 0.2064, 0.5], ["Au", "4i", 0.291, 0, 0.7423], ["As", "4i", 0.425, 0, 0.216]]}}, "notes_on_the_results": {"notes": ["In a separate calculation of its elastic constants at 0 K, a strain lowered the structure's energy, so it came out mechanically unstable. These values are for it undistorted.", "Through its 6 As, Ba shares edges with 6 Ba. That count leaves out Au.", "No lower state came from starting with parallel spins.", "Its electrons could fill whole bands, but these overlap the next by at least 0.83 eV."], "on_the_method": {"known_error": "On compounds with a large volume per atom in our tests, it missed measured formation enthalpies by 0.06 eV per atom and volumes by 1.7% on average. Its competing phases and elements may have used any of our builds. Put on one zero, their energies agreed within 0.13 meV per atom in nine of ten, but about one magnetic run in fifty ended in another state."}}, "run_times": {"relaxation_and_ground_state": ["The learned potential PET-MAD, first guess at the structure, which DFT may not use (7 atoms): 17 s on 4 vCPUs (AMD EPYC).", "r²SCAN+rVV10 single point, 2 runs (7 atoms): 10 s (192 k-points, light settings) and 12 s (60 k-points, spin-polarised) on 4 vCPUs (AMD EPYC).", "r²SCAN+rVV10 single point, 3 runs (7 atoms): from 10 s to 10 s (both of those: 192 k-points, spin-polarised, light settings) on 16 vCPUs (AMD EPYC), summing to 30 s.", "r²SCAN+rVV10 relaxation (7 atoms, 245 k-points, 6 steps): 15 s on 16 vCPUs (AMD EPYC).", "r²SCAN+rVV10 single point with band energies (7 atoms, 294 k-points, bands at 375 k-points): 12 s on 16 vCPUs (AMD EPYC).", "r²SCAN+rVV10 single point with density of states (7 atoms, 147 k-points, 1,176-point k-mesh for the density of states): 10 s on 16 vCPUs (AMD EPYC).", "r²SCAN+rVV10+SOC single point with density of states (7 atoms, 147 k-points, 1,176-point k-mesh for the density of states): 44 s on 16 vCPUs (AMD EPYC).", "Together these used 32 vCPU-minutes."]}}